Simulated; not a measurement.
{"formula": "TaWTe4", "space_group": "Cm", "property": "optical response and colour of a metal", "method": {"name": "r²SCAN+rVV10", "program": "dft", "known_error": "In our tests on 21 metals, its reflectance near 633 nm missed the measured one by 4 percentage points in the median, but by 19 to 28 in copper, TiN and AuAl₂, and in an earlier test by 38 in VN."}, "notes": ["The spectrum is that of independent particles, without local fields or spin–orbit coupling. The free electrons' damping isn't calculated, but taken as 0.1 eV. The transitions between bands are smeared by 0.1 eV, and their lifetimes, which would smooth peaks and dips, are left out.", "A reflectance is a flat surface's at normal incidence, and the colour is that of its mirror reflection in daylight. They and ε are means over polarisations. The film is free-standing and has that mean ε, and the sunlight is AM1.5G. The sphere is far smaller than the wavelength, and a value for a range is a mean over photon energy. The dip is the lowest clear local minimum from 390 to 750 nm, and its place is only rough.", "Local fields would change ε most for light polarised perpendicular to its layers.", "The lowest plasmon is taken as the first energy at which ε₁ rises through zero with an ε₂ under 2, or under 5 if that zero is sharp. The strongest peak of energy loss can lie far higher. Over 8 eV ε₁ often grazes zero, so the plasmon can be many eV wide, and another zero could have counted. Its energy hasn't been tested against measurement."], "structure": {"cell": {"a": 14.5, "b": 3.541, "c": 6.491, "beta": 109.9}, "sites": [["Ta", "2a", 0, 0, 0], ["W", "2a", 0.4867, 0, 0.6319], ["Te", "2a", 0.0961, 0, 0.4724], ["Te", "2a", 0.3904, 0, 0.1705], ["Te", "2a", 0.6468, 0, 1.0092], ["Te", "2a", 0.8417, 0, 0.6173]], "relaxed_in": "r²SCAN+rVV10", "starting_structure": "a calculated one from the Alexandria database"}, "values": {"unscreened_plasma_energy_of_free_electrons_eV": 2.46, "least_unscreened_plasma_energy_over_polarisations_eV": 1.36, "polarisation_of_plasmon_and_onset": "in the direction in which the crystal conducts best", "lowest_plasmon_eV": 19.12, "interband_onset_eV": null, "reflectance_percent": {"450 nm": 39, "550 nm": 35, "633 nm": 36, "650 nm": 35}, "permittivity_at_633_nm": {"ε1": 8.5, "ε2": 9.0}, "dip_in_reflectance": {"wavelength_nm": 690, "reflectance_percent": 35}, "interband_ε2": {"0.5 eV": 17, "0.75 eV": 19, "1 eV": 18, "1.25 eV": 13, "1.5 eV": 10, "2 eV": 8.9, "3 eV": 11, "5 eV": 13}, "colour_CIELAB": {"L*": 66, "a*": 2, "b*": -4, "C*": 4}, "sunlight_absorbed_by_an_opaque_piece_percent": 60, "daylight_through_a_10_nm_film_percent": 42, "width_of_hyperbolic_range_eV": 0.0, "absorption_of_a_small_sphere_in_water_um2_per_um3": {"400 to 700 nm": 9.8, "700 to 1350 nm": 6.4}, "mean_interband_ε2_from_800_to_2500_nm": 16}, "ground_state": {"method": "r²SCAN+rVV10", "program": "dft", "energy_above_hull_meV_per_atom": 10, "magnetic_order": "none"}, "notes_on_the_results": {"notes": ["The free electrons' plasma energy is 2.46 eV (3.4 along b, 2.1 along c and 1.4 perpendicular to the bc plane). The plasmon is given for light polarised in the direction in which the crystal conducts best. That polarisation's ε₁ first rises through zero at 0.62 eV, but with an ε₂ of 27 that is too damped to count as a plasmon. The lowest zero that is sharp, or has little loss, is the plasmon at 19.12 eV.", "Up to 8 eV, the mean ε₂ of the transitions between bands has a local peak of 14 at 4.9 eV. For light polarised in the direction in which the crystal conducts best, the ε₂ of the transitions between bands is already over 1 at 0.3 eV, the lowest energy that is looked at, so no onset is given. A clear window, in which it stays under 1 just above the plasmon, is looked for only where the plasmon lies under 5 eV.", "At 633 nm, depending on the polarisation, the reflectance runs from 32 to 40%, a contrast of 8 points.", "The absorption of a small sphere of it in water has no strong, clear peak between 0.5 and 5 eV, but rises to 36 μm² per μm³ by 5 eV. The sphere's plasmon needs ε₁ near −3.5 and a small ε₂.", "From 4.87 eV to 5.84 eV, ε₁ is negative for one polarisation and positive for another, and that is the widest of several such stretches. But to count as hyperbolic it has to be larger in size than ε₂ in both, and no such range is 0.05 eV wide. Within that stretch it comes nearest at 5.48 eV, where ε is −3.0 + 10i nearly perpendicular to the ab plane and 3.1 + 12i at 8° from a."]}, "run_times": {"this_property": ["r²SCAN+rVV10 single point with independent-particle optics (6 atoms, 432 k-points, 100 bands, k·p interpolation between the k-points): 46 s on 16 vCPUs (AMD EPYC)."]}}